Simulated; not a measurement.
{"formula": "Ta2Se2S", "space_group": "P2_1/m", "property": "orbital make-up of the electronic states", "method": {"name": "r²SCAN, with Löwdin's projections of the states", "program": "our DFT code", "known_error": "In our tests on 61 crystals, our DFT code and VASP agreed within 0.05 eV on a centre and 1 point on a share nine times in ten, but another choice of orbitals often changes a share by 10 to 60% of itself, and typically moves a centre by 0.1 eV, or by 0.3 for an early metal's d and 0.7 for a metal's p."}, "notes": ["Our DFT code projects the states on free atoms' orbitals, made orthogonal by Löwdin's method, and our own script averages over energy, so counts and shares are approximate.", "A shell's centre is the mean energy of the middle 80% of its filled states, over all its element's atoms, and its marks are the means around their 10% and 90% points. Its count includes its share of the bonds, so a formally empty shell has one too.", "Energies are from the Fermi level, and states are counted down to −17 eV. A shell may have gaps between its marks, so its centre is a mean and needn't be a level. Weight in a distant band can pull a mark far out, and the centre too.", "Densities of states are of both spins, and are converged to about 5%, except beside narrow peaks and in dips. Those at the Fermi level are averaged over about 0.1 eV, so beside a steep edge they take in its tail.", "The rest of the states lies in shells that aren't named, such as most elements' outer s, or in no orbital, as between the atoms. Most metals' empty p shells aren't projected on, so their neighbours' counts and shares take in part of that weight.", "These states are calculated without spin–orbit coupling, which would split Se 4p and Ta 5d."], "structure": {"cell": {"a": 6.478, "b": 3.42, "c": 9.129, "beta": 105.03}, "sites": [["Ta", "2e", 0.1193, 0.25, 0.1363], ["Ta", "2e", 0.3277, 0.25, 0.5086], ["Se", "2e", 0.7244, 0.25, 0.013], ["Se", "2e", 0.9708, 0.25, 0.657], ["S", "2e", 0.5116, 0.25, 0.3054]], "relaxed_in": "r²SCAN", "starting_structure": "a calculated one, made by putting other elements into a structure from the Materials Project or the Crystallography Open Database and relaxing it with the learned potential PET-OMat"}, "values": {"filled_shells": {"Ta 5d": {"electrons_per_atom": 4.0, "centre_eV": -3.21, "lower_mark_eV": null, "upper_mark_eV": -0.5}, "Se 4p": {"electrons_per_atom": 4.4, "centre_eV": -4.17, "lower_mark_eV": -6.5, "upper_mark_eV": -2.2}, "S 3p": {"electrons_per_atom": 4.4, "centre_eV": -4.86, "lower_mark_eV": -6.7, "upper_mark_eV": -2.6}}, "states_at_the_fermi_level_per_eV_per_atom": 0.34, "mean_states_per_eV_per_atom_in_ranges_from_the_fermi_level": {"−1.5 to 0 eV": 0.45, "−0.3 to 0 eV": 0.4, "0 to 0.3 eV": 0.42, "0 to 1.5 eV": 0.35}, "shares_at_the_fermi_level_percent": {"Ta 5d": 73, "Se 4p": 17, "S 3p": 5, "the rest": 5}, "states_at_the_fermi_level_per_eV_per_atom_of_its_element": {"Ta 5d": 0.62, "Se 4p": 0.15, "S 3p": 0.078}}, "ground_state": {"method": "r²SCAN", "program": "our DFT code", "energy_above_hull_meV_per_atom": 19, "magnetic_order": "none"}, "notes_on_the_results": {"notes": ["Part of Ta 5d lies far down, among the s bands, which pull its lower mark down to −9.0 eV, so that isn't given as a value.", "Within 1.5 eV of the Fermi level the density of states, per eV and atom and averaged over about 0.1 eV, is highest (0.63) at −0.70 eV. It stays above half of that from −1.73 to +0.47 eV, which reaches beyond those 1.5 eV. Within 1.5 eV of the Fermi level it is lowest (0.16) at +0.65 eV."]}, "run_times": {"this_property": ["Our DFT code, r²SCAN single point with density of states (10 atoms, 240 k-points, 1,672-point k-mesh for the density of states): 37 s on 16 vCPUs (AMD EPYC)."]}}